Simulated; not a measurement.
{"property": "core-level binding energies and their shifts (XPS)", "surface": "Si₀.₅Ge₀.₅(100)-(2×1), with one H on each dimer atom", "species": "Br2 (bromine), after a reaction on the surface. It is split into Br (bonded to the surface's Ge) and Br (bonded to the surface's Si). Within the adsorbate 1 Br–Br bond opened. Within the slab 1 Ge–Si bond opened.", "structure_from": "r²SCAN+rVV10 in our DFT code relaxed it, after a search with a learned potential. That search was for the whole adsorbate and met this product on the way, so other products may lie lower, and the barrier to it wasn't calculated. In that functional it lies at -2.73 eV from the clean slab and the free adsorbate.", "series": ["Core levels of the products of the adsorption of the halogens on Si₀.₅Ge₀.₅(100)-(2×1), with one H on each dimer atom, changing the halogen"], "slab": "The slab was cut from the bulk crystal, with 7 atomic layers and an H-capped back. The lowest 2 layers and their H are held. Here its cell has 28 Si, 28 Ge, 24 H and 2 Br in all, on 1.22 nm², which makes 0.82 of the added species per nm². The alloy is one random arrangement, with each layer half Ge and every dimer Si–Ge, whereas Ge gathers at a real face.", "definition": "A binding energy is the energy that takes one electron out of that atom's core shell, with the other electrons relaxed and the nuclei held, as in the main line of an X-ray photoelectron spectrum (XPS). It counts from the clean face's vacuum level, with the substrate's own lines held where they are on the clean face, as spectra are aligned in practice. A measured spectrum counts from the sample's Fermi level, and so lies several eV lower, so it's the distances between the lines here, the substrate's included, that compare with one. A shift is this line less the other, so that a positive one is a higher binding energy. Its initial-state part is the change in the depth of the shell's Kohn–Sham level without a hole, and its final-state part is the rest, which is negative where the hole is better screened. Satellites, multiplets and vibrations are left out.", "method": "Plane-wave PAW DFT in VASP 6.6.1, in r²SCAN, HSE06 and PBEsol, all on that one structure, with a cutoff of 450 eV, real-space projectors, Gaussian smearing of 0.05 eV, a shifted 2×2 mesh, and the Coulomb kernel cut off across the vacuum. The PAW files are Si_GW, Ge_d, H and Br_GW. Each energy is the difference of two self-consistent total energies, with and without the hole (ΔSCF). The hole is spherical and has no spin, and the rest of the core is frozen. The runs have no spin. The electron leaves the slab. Our own classical correction turns the thin slab, with a hole in every cell, into a thick solid with one hole. It treats the hole as a charge in a layered dielectric (after Komsa and Pasquarello, Phys. Rev. Lett. 110, 095505, 2013), whose permittivity is the slab's own answer to a field in r²SCAN. With a hole the bands' fillings are held, with few or no empty bands, so VASP's warnings of too few bands and of their order are expected. The energy is minimised until a step gains under 3 meV, or for at most 16 steps (twice, if those still gain over 30), in PBEsol from the ground state's orbitals, and then in each other functional from the last one's. That aims at the state which grows out of the ground state, though where the hole pulls an empty level down, electrons can drift into it. Ge's 3d shell is in the valence, so a hole in its 3p shell stands in for one in 3d. HSE06 took one point of that mesh, plus r²SCAN's change from there to the whole mesh. Charges are Bader's, from critic2, and count the hole's own. They're only a rough guide to a shift, since a hole makes its atom's basin swell, and the border between two atoms of one element moves easily. So a species' gain of Bader electrons overstates what the hole draws from the slab, most of all where its atom is bonded to the surface. A bond here is a distance within about 0.4 Å of the sum of two covalent radii.", "scale": "The calculation gives only differences, so each functional is made to match one measured line of each element, which no shift depends on: Br 3d5/2 at 77.36 eV in HBr gas (as given by Beach, 1985); Si 2p3/2 at 107.1 eV in SiH4 gas (our estimate from the 107.3 eV that Ozaki et al., 2016 give for Si 2p, which we take for the doublet's centre); Ge 3d5/2 at 36.85 eV in GeH4 gas (our estimate from the unresolved doublet's 36.9 eV in Perry and Jolly, 1973, on a later calibration).", "known_errors": "Our lab check was on bare and ended faces of Si, Ge, diamond and SiC, small organic molecules on Si and Ge, and bare III–V faces. r²SCAN missed 31 measured shifts between two lines of one element in one sample by 0.12 eV on average, or 25% of their mean size (HSE06 by 0.12 eV and PBEsol by 0.14 eV), and by 0.6 at most, and had the right sign in 24 of the 25 of 0.2 eV or more. It missed 6 distances between lines of unlike elements by 0.17 eV on average, or 0.06% (HSE06 by 0.16 eV and PBEsol by 0.24 eV), and by 0.3 at most. In a change of those from one species or surface to another it missed by 0.23 eV, or 25% of the changes' mean size. That met our own marks. It had no case like this one, with such a species on this sort of substrate, so these values' errors may be larger. On the molecules by which we chose the PAW files, r²SCAN's shifts differed on average from those of all-electron PySCF, whose whole core relaxes, by 0.08 eV for Br (3%; 4 molecules; 0.01 eV in the final-state part alone), 0.18 eV for Si (7%; 6 molecules; 0.11 eV in the final-state part alone) and 0.04 eV for Ge (1%; 5 molecules; 0.10 eV in the final-state part alone). In tests on a few insulators and semiconductors, a line moved by 0.03 eV on average and 0.16 at most with the holes twice as far apart, at the same coverage (21 holes, in PBEsol); by 0.03 eV on average and 0.10 at most with a thicker slab (9 holes, in PBEsol); by 0.01 eV on average and 0.08 at most with a finer k-mesh (15 holes, in PBEsol); by 0.03 eV on average and 0.13 at most with a cutoff of 600 eV and exact projectors (9 holes, in r²SCAN). Between our thin slabs of one compound, the distance of the substrate's own lines from each other varies by up to about 0.4 eV (0.7 in SrTiO₃). No shift of a surface species from a free molecule was checked against measurements, and such a one also has the error of the face's vacuum level. The lines are for this coverage, and include the field of the species in the other cells. In three PBEsol tests outside metals, a quarter of the coverage moved a line by 0.14 to 0.37 eV, or 14 to 27% of the species' change to the vacuum level. A line also depends on its structure: bonds 0.02 Å shorter moved one molecule's Hf 4f by 0.22 eV.", "substrate": {"about": "Its own lines are of a hole on one atom near the clean slab's middle, which is only 4 Å under its outermost atoms, moved by their initial-state shifts to the mean of that element's atoms there.", "binding_energy_eV": {"Si 2p3/2": {"r²SCAN": 103.95, "HSE06": 104.0, "PBEsol": 104.08}, "Ge 3d5/2": {"r²SCAN": 33.63, "HSE06": 33.68, "PBEsol": 33.69}}, "standard_deviation_of_those_atoms'_levels_in_r²SCAN_eV": {"Si": 0.18, "Ge": 0.12}, "electronic_permittivity_in_the_slab's_middle_in_r²SCAN": 12.2, "change_of_the_vacuum_level_from_the_clean_face's_in_r²SCAN_eV": 0.41}, "lines": [{"line": "Br 3d5/2", "atom": "Br1", "which_is": "Br, bonded to Ge of the surface", "atoms_like_it_with_itself": 1, "bond_lengths_ang": {"surface Ge": [2.34]}, "height_over_the_clean_face's_outermost_heavy_atom_ang": 1.8, "binding_energy_eV": {"r²SCAN": 73.54, "HSE06": 73.52, "PBEsol": 73.53}, "shifts": [{"from": "free Br2's Br bonded to Br", "eV": {"r²SCAN": -3.94, "HSE06": -3.93, "PBEsol": -3.94}, "initial-state_part_in_r²SCAN_eV": -1.64, "final-state_part_in_r²SCAN_eV": -2.3}], "in_r²SCAN": {"bader_charge_without_and_with_the_hole_e": [-0.48, 0.14], "species'_gain_of_bader_electrons_with_the_hole": 0.35, "correction_for_the_hole's_images_already_included_eV": 2.53}}, {"line": "Br 3d5/2", "atom": "Br2", "which_is": "Br, bonded to Si of the surface", "atoms_like_it_with_itself": 1, "bond_lengths_ang": {"surface Si": [2.24]}, "height_over_the_clean_face's_outermost_heavy_atom_ang": 2.2, "binding_energy_eV": {"r²SCAN": 74.03, "HSE06": 74.0, "PBEsol": 74.02}, "shifts": [{"from": "free Br2's Br bonded to Br", "eV": {"r²SCAN": -3.44, "HSE06": -3.44, "PBEsol": -3.45}, "initial-state_part_in_r²SCAN_eV": -1.27, "final-state_part_in_r²SCAN_eV": -2.17}], "in_r²SCAN": {"bader_charge_without_and_with_the_hole_e": [-0.67, 0.04], "species'_gain_of_bader_electrons_with_the_hole": 0.26, "correction_for_the_hole's_images_already_included_eV": 2.59}}, {"line": "Si 2p3/2", "atom": "Si3", "which_is": "surface Si bonded to H, Si and Ge, and to Br of the species", "atoms_like_it_with_itself": 1, "bond_lengths_ang": {"H": [1.49], "Si": [2.36], "Ge": [2.4], "species Br": [2.24]}, "height_over_the_clean_face's_outermost_heavy_atom_ang": 0.0, "binding_energy_eV": {"r²SCAN": 104.89, "HSE06": 104.95, "PBEsol": 104.9}, "shifts": [{"from": "the substrate's own line", "eV": {"r²SCAN": 0.94, "HSE06": 0.95, "PBEsol": 0.82}, "initial-state_part_in_r²SCAN_eV": 0.56, "final-state_part_in_r²SCAN_eV": 0.38}], "in_r²SCAN": {"bader_charge_without_and_with_the_hole_e": [1.31, 0.21], "correction_for_the_hole's_images_already_included_eV": 2.34}}, {"line": "Ge 3d5/2", "atom": "Ge4", "which_is": "surface Ge bonded to H and 2 Ge, and to Br of the species", "atoms_like_it_with_itself": 1, "bond_lengths_ang": {"H": [1.53], "Ge": [2.42, 2.42], "species Br": [2.34]}, "height_over_the_clean_face's_outermost_heavy_atom_ang": 0.0, "binding_energy_eV": {"r²SCAN": 34.37, "HSE06": 34.43, "PBEsol": 34.35}, "shifts": [{"from": "the substrate's own line", "eV": {"r²SCAN": 0.74, "HSE06": 0.75, "PBEsol": 0.66}, "initial-state_part_in_r²SCAN_eV": 0.42, "final-state_part_in_r²SCAN_eV": 0.32}], "in_r²SCAN": {"bader_charge_without_and_with_the_hole_e": [0.65, 0.43], "correction_for_the_hole's_images_already_included_eV": 2.35}}], "agreement_of_the_functionals": {"shifts_whose_sign_they_agree_on": 4, "shifts_whose_sign_they_disagree_on": 0, "their_mean_span": "0.06 eV, or 3% of the shifts' mean size"}, "clean_face's_top_atoms'_binding_energies_in_r²SCAN_eV": ["Ge bonded to H, 2 Ge and Si, 0.0 Å deep: 33.85", "Si bonded to H and 3 Ge, 0.0 Å deep: 104.17", "Ge bonded to H, 2 Si and Ge, 0.0 Å deep: 33.84", "Ge bonded to H and 3 Si, 0.0 Å deep: 33.86", "Si bonded to H, Si and 2 Ge, 0.1 Å deep: 104.14", "Si bonded to H, 2 Si and Ge, 0.1 Å deep: 104.13", "Ge bonded to Si and 3 Ge, 1.2 Å deep: 33.63", "Si bonded to Si and 3 Ge, 1.3 Å deep: 103.95"], "structure": {"about": "In Å, with z along the outward normal. The atoms with lines are numbered, and the rest of the species and the slab's nearest atoms follow.", "cell_ang": [[11.067, 0.0, 0.0], [0.0, 11.067, 0.0], [0.0, 0.0, 22.0]], "atoms": ["Br1 0.00 0.00 0.00", "Br2 -3.58 3.68 0.38", "Si3 -3.99 3.97 -1.80", "Ge4 -1.12 1.05 -1.76", "H -5.05 5.02 -1.77", "H -2.05 2.03 -1.03", "Si -2.29 5.00 -3.07", "Ge -5.08 2.18 -2.97", "Ge -2.42 -0.54 -3.03", "Ge 0.44 2.33 -3.10", "H 2.06 -2.05 -0.44", "Si -3.70 6.44 -4.33"]}, "run_times": ["the ground state of a slab in VASP, in PBEsol and then r²SCAN, with its answer to a field (82 atoms): 869 s on 16 vCPUs (AMD EPYC).", "the ground state of a slab in VASP, in PBEsol and then r²SCAN and then HSE06 (82 atoms): 1,196 s on 16 vCPUs (AMD EPYC).", "a core hole of a slab in VASP, in PBEsol and then r²SCAN, 4 runs (82 atoms): 439 to 518 s each on 16 vCPUs (AMD EPYC, Intel Xeon).", "a core hole of a slab in VASP, in PBEsol and then r²SCAN and then HSE06, 4 runs (82 atoms): 547 to 1,001 s each on 16 vCPUs (AMD EPYC, Intel Xeon)."]}